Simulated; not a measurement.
{"material": "amorphous Ti₂Y₂O₇ on monolayer MoS₂", "family": "amorphous insulators on monolayer channels", "design": {"channel": "MoS2", "host": "Y", "guest": "Ti", "share": 0.5, "nitrogen": 0}, "what": "one cell of amorphous Ti₂Y₂O₇", "formula": "Ti18Y18O63", "method": "Quenched from the melt with the learned potential PET-MAD, which also gave the vibrations, and relaxed with its cell in r²SCAN (our DFT code). The gap with vibrations is from one snapshot, so its difference from the gap at rest is noisy. A gap is at Γ. It passes over one filled level for every 20 anions, and up to as many empty ones that are spread over fewer than ten atoms. The optical permittivity is from r²SCAN in VASP.", "check_against_measurements": {"summary": "This method failed its check, against 20 barriers for holes by photoemission on MoS₂ and WS₂ of one or more layers. A change of insulator was 1.31 eV off (root mean square), where 0.5 was allowed and predicting no change gives 1.28. The values were 1.0 eV off, and the worst, one each of TiO₂ and ZnO, 2.5 eV. Three changes of channel on silica were 0.95 eV off, against 0.57. Six conduction edges by internal photoemission were from 0.4 eV too low to 1.4 eV too high. These figures are from before hydrogen was tethered to the anions in the melt. The channel's gap, which the barrier for electrons subtracts, is unchecked, as are the density, the permittivity and the bonds.", "properties": {}}, "caveats": ["By our own rule, a cell is partly crystallised if its cations' strongest Bragg peak is over half a perfect crystal's. Glassy ones have 0.15 to 0.4 of it, and some lie between.", "The hybrid's gaps of these glasses can miss those of real films by about 2 eV either way. Silica's is 9.9 eV against a measured 8.9 (Afanas'ev and Stesmans, 2000)."], "quench_ps": 15.3, "partly_crystallised": false, "density_g_cm3": 4.371, "optical_permittivity_zz": 4.268, "gap_ev": {"r2scan": 3.44, "hse06": 4.641, "dielectric_dependent_pbe0": 5.26, "dielectric_dependent_pbe0_with_vibrations": 5.209}, "cations": {"Ti": {"anions_around": 5.278, "median_bond_angstrom": 1.895}, "Y": {"anions_around": 7.111, "median_bond_angstrom": 2.335}}, "largest_force_left_ev_angstrom": 0.031, "structure_from_learned_potential": {"lattice_angstrom": [[10.976, 0.0, 0.0], [0.0, 10.976, 0.0], [0.0, 0.0, 10.976]], "sites_fractional": [["Ti", 0.1779, 0.9984, 0.7227], ["O", 0.6169, 0.46, 0.2838], ["O", 0.1602, 0.6423, 0.8142], ["Y", 0.6715, 0.9518, 0.3523], ["Ti", 0.4864, 0.7653, 0.6837], ["Y", 0.8019, 0.1423, 0.1396], ["Y", 0.1574, 0.3066, 0.6333], ["Ti", 0.0546, 0.6561, 0.9749], ["O", 0.9486, 0.5666, 0.0682], ["O", 0.3391, 0.0343, 0.8116], ["O", 0.2173, 0.3671, 0.8353], ["Y", 0.543, 0.4341, 0.6633], ["O", 0.7881, 0.8221, 0.7616], ["O", 0.596, 0.646, 0.6836], ["O", 0.6566, 0.7642, 0.293], ["Y", 0.1089, 0.1037, 0.1589], ["Y", 0.4886, 0.708, 0.3626], ["O", 0.5102, 0.4663, 0.8495], ["Ti", 0.9628, 0.2429, 0.3834], ["Y", 0.1517, 0.8019, 0.2186], ["O", 0.9044, 0.6198, 0.5764], ["O", 0.1046, 0.5851, 0.2911], ["O", 0.3122, 0.0359, 0.5685], ["O", 0.983, 0.78, 0.347], ["Y", 0.4852, 0.1033, 0.6557], ["Ti", 0.3031, 0.5772, 0.5342], ["O", 0.4929, 0.2843, 0.1744], ["O", 0.3424, 0.5125, 0.6723], ["Y", 0.7319, 0.6478, 0.8463], ["Ti", 0.8453, 0.4264, 0.0495], ["Ti", 0.3241, 0.0068, 0.4064], ["O", 0.2359, 0.4077, 0.4709], ["O", 0.2213, 0.7105, 0.0435], ["O", 0.363, 0.2569, 0.7024], ["Ti", 0.1403, 0.4265, 0.3334], ["Ti", 0.7584, 0.4327, 0.3417], ["O", 0.9593, 0.3471, 0.9371], ["Ti", 0.656, 0.9314, 0.0538], ["O", 0.1337, 0.1532, 0.7564], ["O", 0.4393, 0.5293, 0.4471], ["Ti", 0.98, 0.6284, 0.4182], ["O", 0.9851, 0.418, 0.4319], ["O", 0.1735, 0.9518, 0.3514], ["O", 0.8603, 0.2785, 0.6241], ["O", 0.7824, 0.2498, 0.3879], ["Y", 0.3108, 0.8767, 0.9512], ["Y", 0.4303, 0.1076, 0.1281], ["O", 0.3462, 0.1456, 0.3214], ["O", 0.9447, 0.0965, 0.2945], ["O", 0.0289, 0.4574, 0.6915], ["O", 0.5693, 0.9124, 0.6805], ["O", 0.7192, 0.5306, 0.026], ["Y", 0.9173, 0.9257, 0.9072], ["O", 0.8504, 0.0459, 0.738], ["O", 0.7737, 0.4634, 0.7607], ["Y", 0.5589, 0.3902, 0.0258], ["Ti", 0.7002, 0.2361, 0.5427], ["O", 0.4912, 0.9329, 0.0249], ["O", 0.2075, 0.217, 0.0187], ["O", 0.0866, 0.9108, 0.6205], ["O", 0.6619, 0.0748, 0.5356], ["O", 0.3223, 0.6964, 0.2597], ["O", 0.4046, 0.7433, 0.8249], ["O", 0.0012, 0.7941, 0.0629], ["O", 0.2837, 0.4313, 0.2389], ["O", 0.2478, 0.9674, 0.1198], ["Y", 0.9989, 0.9625, 0.4592], ["O", 0.6397, 0.242, 0.7143], ["Ti", 0.0473, 0.6217, 0.6956], ["Ti", 0.1232, 0.3512, 0.9673], ["O", 0.7378, 0.2904, 0.0013], ["Ti", 0.2898, 0.5727, 0.148], ["O", 0.1338, 0.6351, 0.5401], ["Ti", 0.3126, 0.204, 0.8537], ["O", 0.4643, 0.9172, 0.3784], ["O", 0.1706, 0.4996, 0.0262], ["O", 0.3859, 0.7346, 0.5489], ["Y", 0.4384, 0.3445, 0.3471], ["O", 0.6157, 0.0606, 0.1877], ["O", 0.7924, 0.9277, 0.1817], ["Y", 0.3328, 0.554, 0.8721], ["O", 0.4222, 0.5481, 0.0641], ["O", 0.9436, 0.669, 0.8416], ["O", 0.7186, 0.4367, 0.5182], ["O", 0.8497, 0.3582, 0.2014], ["O", 0.734, 0.0388, 0.9589], ["O", 0.1272, 0.9181, 0.8606], ["O", 0.5358, 0.2753, 0.5107], ["Ti", 0.7516, 0.9387, 0.6566], ["O", 0.087, 0.2831, 0.2629], ["O", 0.4451, 0.2171, 0.9443], ["Ti", 0.857, 0.4482, 0.6235], ["O", 0.8122, 0.9017, 0.5054], ["O", 0.9624, 0.0861, 0.0309], ["Y", 0.8222, 0.7267, 0.1761], ["O", 0.8421, 0.583, 0.3288], ["O", 0.7272, 0.7855, 0.0011], ["Y", 0.8087, 0.2235, 0.8228], ["O", 0.0508, 0.1725, 0.4994]]}, "structure_after_r2scan": {"lattice_angstrom": [[10.903, -0.139, -0.113], [-0.139, 11.04, -0.017], [-0.113, -0.017, 10.954]], "sites_fractional": [["Ti", 0.1723, 0.9986, 0.728], ["O", 0.6153, 0.4575, 0.2806], ["O", 0.1627, 0.6448, 0.8175], ["Y", 0.6735, 0.9556, 0.3504], ["Ti", 0.4871, 0.7647, 0.6872], ["Y", 0.8052, 0.1449, 0.1387], ["Y", 0.1622, 0.3073, 0.6356], ["Ti", 0.0528, 0.6558, 0.9735], ["O", 0.955, 0.5645, 0.0711], ["O", 0.3359, 0.0298, 0.8081], ["O", 0.223, 0.3636, 0.8373], ["Y", 0.5419, 0.4325, 0.6614], ["O", 0.7925, 0.822, 0.7623], ["O", 0.5945, 0.6464, 0.6821], ["O", 0.6558, 0.7671, 0.2942], ["Y", 0.1181, 0.104, 0.1715], ["Y", 0.4884, 0.7116, 0.3682], ["O", 0.515, 0.4701, 0.8503], ["Ti", 0.9598, 0.2421, 0.389], ["Y", 0.152, 0.7998, 0.2182], ["O", 0.9056, 0.6171, 0.5761], ["O", 0.1015, 0.5873, 0.2941], ["O", 0.314, 0.0457, 0.558], ["O", 0.9828, 0.7804, 0.3476], ["Y", 0.485, 0.1017, 0.6561], ["Ti", 0.3042, 0.5748, 0.5346], ["O", 0.4887, 0.2847, 0.1713], ["O", 0.3401, 0.5083, 0.6732], ["Y", 0.731, 0.6458, 0.8454], ["Ti", 0.8478, 0.4265, 0.0488], ["Ti", 0.3246, 0.0109, 0.3997], ["O", 0.2344, 0.4076, 0.4711], ["O", 0.2202, 0.7091, 0.0458], ["O", 0.365, 0.2567, 0.7031], ["Ti", 0.1355, 0.4289, 0.3348], ["Ti", 0.7581, 0.4314, 0.3402], ["O", 0.9613, 0.3443, 0.9386], ["Ti", 0.656, 0.9318, 0.0522], ["O", 0.1333, 0.1537, 0.7599], ["O", 0.4427, 0.5297, 0.4515], ["Ti", 0.98, 0.6297, 0.4175], ["O", 0.9816, 0.4175, 0.4322], ["O", 0.1692, 0.9572, 0.344], ["O", 0.8576, 0.2782, 0.6223], ["O", 0.7784, 0.2491, 0.3854], ["Y", 0.3082, 0.873, 0.9501], ["Y", 0.432, 0.1058, 0.1244], ["O", 0.3375, 0.1475, 0.3096], ["O", 0.9417, 0.0967, 0.2996], ["O", 0.0321, 0.4559, 0.6911], ["O", 0.5708, 0.9126, 0.6826], ["O", 0.7236, 0.5325, 0.0278], ["Y", 0.9149, 0.9291, 0.9164], ["O", 0.85, 0.048, 0.7423], ["O", 0.7728, 0.4623, 0.7587], ["Y", 0.5614, 0.3932, 0.0282], ["Ti", 0.6954, 0.236, 0.5396], ["O", 0.4898, 0.9322, 0.023], ["O", 0.2125, 0.2154, 0.0229], ["O", 0.0929, 0.9077, 0.6161], ["O", 0.6591, 0.0746, 0.5347], ["O", 0.3229, 0.6969, 0.2615], ["O", 0.4076, 0.7416, 0.8282], ["O", 0.9992, 0.7928, 0.0617], ["O", 0.2794, 0.4352, 0.2407], ["O", 0.25, 0.9649, 0.1172], ["Y", 0.9996, 0.9633, 0.4578], ["O", 0.6367, 0.2433, 0.7113], ["Ti", 0.0504, 0.62, 0.6952], ["Ti", 0.1273, 0.3458, 0.968], ["O", 0.7367, 0.2917, 0.9984], ["Ti", 0.2909, 0.5734, 0.1471], ["O", 0.1359, 0.6336, 0.5416], ["Ti", 0.3136, 0.2024, 0.8531], ["O", 0.464, 0.9216, 0.3749], ["O", 0.1741, 0.4954, 0.024], ["O", 0.3853, 0.7343, 0.5513], ["Y", 0.4352, 0.3459, 0.3427], ["O", 0.6192, 0.0628, 0.1851], ["O", 0.7917, 0.9272, 0.179], ["Y", 0.3355, 0.5524, 0.8727], ["O", 0.4244, 0.5485, 0.0665], ["O", 0.9425, 0.6598, 0.8389], ["O", 0.7179, 0.4354, 0.5155], ["O", 0.8477, 0.3604, 0.2003], ["O", 0.7353, 0.0405, 0.9593], ["O", 0.1199, 0.9176, 0.8616], ["O", 0.5302, 0.273, 0.507], ["Ti", 0.7532, 0.938, 0.6588], ["O", 0.0816, 0.2841, 0.2659], ["O", 0.4498, 0.2125, 0.9418], ["Ti", 0.8574, 0.4478, 0.6233], ["O", 0.8121, 0.906, 0.5061], ["O", 0.9681, 0.0858, 0.0405], ["Y", 0.8173, 0.727, 0.1754], ["O", 0.8401, 0.583, 0.3265], ["O", 0.7256, 0.7869, 0.9985], ["Y", 0.8069, 0.2264, 0.8209], ["O", 0.0518, 0.1741, 0.5042]]}, "run_times": ["r²SCAN and HSE06 on the channel in our DFT code, 2 runs (3 to 12 atoms): 8 to 30 s each on 16 vCPUs (AMD EPYC, Intel Xeon).", "melt, quench and vibrations of the glass with PET-MAD, 6 runs (99 atoms): 2,020 to 2,360 s each on 4 vCPUs (AMD EPYC).", "r²SCAN relaxation of the glass in our DFT code, 6 runs (99 atoms): 101 to 805 s each on 16 vCPUs (AMD EPYC, Intel Xeon).", "levels of the glass in our DFT code, once with HSE06 and twice with dielectric-dependent PBE0, 6 runs (99 atoms): 215 to 1,195 s each on 16 vCPUs (AMD EPYC, Intel Xeon).", "melt and quench of the film with PET-MAD, 16 runs (122 atoms): 1,054 to 2,323 s each on 4 vCPUs (AMD EPYC, Intel Xeon).", "relaxation of the sheet on the film with PET-MAD and D3, 16 runs (158 atoms): 390 to 633 s each on 4 vCPUs (AMD EPYC, Intel Xeon).", "r²SCAN+rVV10 relaxation of the stack in our DFT code, 16 runs (158 atoms): 59 to 191 s each on 16 vCPUs (AMD EPYC, Intel Xeon)."]}